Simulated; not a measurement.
{"formula": "ZnGa3As4", "space_group": "I-42m", "property": "optical response and colour of a metal", "method": {"name": "r²SCAN", "program": "dft", "known_error": "In our tests on 21 metals, its reflectance near 633 nm missed the measured one by 4 percentage points in the median, but by 19 to 28 in copper, TiN and AuAl₂, and in an earlier test by 38 in VN."}, "notes": ["The spectrum is that of independent particles, without local fields or spin–orbit coupling. The free electrons' damping isn't calculated, but taken as 0.1 eV. The transitions between bands are smeared by 0.1 eV, and their lifetimes, which would smooth peaks and dips, are left out.", "A reflectance is a flat surface's at normal incidence, and the colour is that of its mirror reflection in daylight. They and ε are means over polarisations. The film is free-standing and has that mean ε, and the sunlight is AM1.5G. The sphere is far smaller than the wavelength, and a value for a range is a mean over photon energy. The dip is the lowest clear local minimum from 390 to 750 nm, and its place is only rough.", "The lowest plasmon is taken as the first energy at which ε₁ rises through zero with an ε₂ under 2, or under 5 if that zero is sharp. The strongest peak of energy loss can lie far higher. Over 8 eV ε₁ often grazes zero, so the plasmon can be many eV wide, and another zero could have counted. Its energy hasn't been tested against measurement."], "values": {"unscreened_plasma_energy_of_free_electrons_eV": 3.73, "polarisation_of_plasmon_and_onset": "none, as they are those of the mean ε", "lowest_plasmon_eV": 15.92, "interband_onset_eV": null, "reflectance_percent": {"450 nm": 32, "550 nm": 23, "633 nm": 16, "650 nm": 15}, "permittivity_at_633_nm": {"ε1": 5.0, "ε2": 1.6}, "dip_in_reflectance": {"wavelength_nm": 710, "reflectance_percent": 13}, "interband_ε2": {"0.5 eV": 2.1, "0.75 eV": 6.4, "1 eV": 7.5, "1.25 eV": 6.3, "1.5 eV": 3.1, "2 eV": 1.3, "3 eV": 6.6, "5 eV": 17}, "colour_CIELAB": {"L*": 55, "a*": -5, "b*": -14, "C*": 15}, "sunlight_absorbed_by_an_opaque_piece_percent": 66, "daylight_through_a_10_nm_film_percent": 75, "width_of_hyperbolic_range_eV": 0.0, "absorption_of_a_small_sphere_in_water_um2_per_um3": {"400 to 700 nm": 5.2, "700 to 1350 nm": 16}, "mean_interband_ε2_from_800_to_2500_nm": 5.6}, "structure": {"cell": {"a": 5.651, "c": 11.31}, "sites": [["Zn", "2a", 0, 0, 0], ["Ga", "2b", 0, 0, 0.5], ["Ga", "4d", 0, 0.5, 0.25], ["As", "8i", 0.249, 0.249, 0.1242]], "relaxed_in": "r²SCAN", "starting_structure": "a calculated one from the Alexandria database"}, "ground_state": {"method": "r²SCAN", "program": "dft", "energy_above_hull_meV_per_atom": 51, "magnetic_order": "none"}, "notes_on_the_results": {"notes": ["The mean ε₁ first rises through zero at 1.47 eV, but with an ε₂ of 3.7 that is too damped to count as a plasmon. With such a loss a zero counts only if its width is under a fifth of its energy, and this one's width is 0.54 eV. The lowest zero that is sharp, or has little loss, is the plasmon at 15.92 eV.", "Up to 8 eV, the mean ε₂ of the transitions between bands has local peaks of 7.6 at 1.0 eV and 23 at 4.6 eV. It is already over 1 at 0.3 eV, the lowest energy that is looked at, so no onset is given. A clear window, in which it stays under 1 just above the plasmon, is looked for only where the plasmon lies under 5 eV.", "Between 0.5 and 5 eV, a small sphere of it in water absorbs with its most prominent peak at 1.38 eV, where its cross-section for each volume is 25 μm² per μm³ and ε is −1.0 + 4.2i for the polarisation that absorbs most. By 5 eV that cross-section has risen further, to 32. The sphere's plasmon needs ε₁ near −3.5 and a small ε₂."]}, "run_times": {"this_property": ["r²SCAN single point with independent-particle optics (8 atoms, 392 k-points, 196-point k-mesh for the optics, 108 bands, k·p interpolation between the k-points): 63 s on 4 vCPUs (AMD EPYC)."]}}